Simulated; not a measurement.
{"formula": "Sr2CaSb2", "space_group": "P-3m1", "property": "relaxed structure and formation energy", "method": {"name": "r²SCAN+rVV10", "program": "dft"}, "notes": ["A learned potential took the relaxation's first steps, and DFT finished it. No distortion of lower symmetry was looked for, except any that an order of spins or orbitals brings, so the crystal may be unstable against one.", "The values with spin–orbit coupling rest on a further run, with no atom moved. All the others leave it out.", "The hull is built from a list of measured and predicted phases of these elements, in the same method. Most of those were relaxed by a learned potential and then loosely by DFT, which in a few left the potential's cell as it was.", "The formation energy is relative to fcc Sr (ferromagnetic in r²SCAN+rVV10, unlike the real metal; the moments lower that metal by about 8 meV per Sr atom), fcc Ca and rhombohedral Sb.", "Our list of phases has no other structure of this formula, so none was compared.", "Without spin–orbit coupling, a narrow gap in r²SCAN+rVV10 of a compound of Sb, Te, Hg or Tl can be too wide as well as too narrow."], "caution": "Some of these results are doubtful; see the notes after them.", "structure": {"cell": {"a": 5.47, "c": 7.009}, "sites": [["Sr", "2d", "1/3", "2/3", 0.3087], ["Ca", "1a", 0, 0, 0], ["Sb", "2d", "1/3", "2/3", 0.794]], "relaxed_in": "r²SCAN+rVV10", "before_relaxation": {"source": "a guess, made by putting other elements into another crystal's structure, and relaxing or resizing it with learned potentials", "space_group": "P-3m1", "cell": {"a": 5.473, "c": 7.084}, "sites": [["Sr", "2d", "1/3", "2/3", 0.3092], ["Ca", "1a", 0, 0, 0], ["Sb", "2d", "1/3", "2/3", 0.7937]]}}, "values": {"formation_energy_eV_per_atom": -1.18, "energy_above_hull_meV_per_atom": 70, "cohesive_energy_eV_per_atom": 3.52, "band_gap_eV": 0.64, "gap_is_direct": false, "least_direct_gap_eV": 1.1, "density_g_per_cm3": 4.19, "volume_Å3_per_atom": 36.33, "magnetic_order": "none", "formation_energy_with_spin_orbit_eV_per_atom": -1.181, "band_gap_with_spin_orbit_eV": 0.61, "least_direct_gap_with_spin_orbit_eV": 1.07, "dimensions_of_bonding": 3, "is_polar": false, "nearest_neighbours_Å": {"Sr–Sb": 3.24, "Ca–Sb": 3.47}, "neighbours": {"Sr": "5 Sb (3 at 3.24, 1 at 3.40 and 1 at 3.61 Å), 3 Ca at 3.83 Å and 3 Sr at 4.14 Å", "Ca": "6 Sb at 3.47 Å and 6 Sr at 3.83 Å", "Sb": "5 Sr (3 at 3.24, 1 at 3.40 and 1 at 3.61 Å) and 3 Ca at 3.47 Å"}, "lowest_mixture_of_other_formulas": [{"formula": "Sr3Sb2", "space_group": "Pnma", "share_of_atoms": 0.5, "formation_energy_eV_per_atom": -1.257, "structure_is_by_analogy": true}, {"formula": "SrCa2Sb2", "space_group": "P-3m1", "share_of_atoms": 0.5, "formation_energy_eV_per_atom": -1.244, "structure_is_by_analogy": true}], "energy_above_that_mixture_meV_per_atom": 70}, "notes_on_the_results": {"notes": ["With a gap as narrow as this crystal's, r²SCAN+rVV10 can put the wrong valley lowest, as it does in Ge.", "The relaxed crystal is itself among the listed phases, one built by analogy with a form of CaMg₂Sb₂.", "No moments survive from a start with parallel spins.", "The band gap is indirect, from Γ to K. The least direct gap lies at Γ."], "on_the_method": {"known_error": "On compounds with a large volume per atom in our tests, it missed measured formation enthalpies by 0.06 eV per atom and volumes by 1.7% on average. Its competing phases and elements may have used any of our builds. Put on one zero, their energies agreed within 0.13 meV per atom in nine of ten, but about one magnetic run in fifty ended in another state."}}, "run_times": {"relaxation_and_ground_state": ["The learned potential PET-MAD, first guess at the structure, which DFT may not use (5 atoms): 10 s on 4 vCPUs (AMD EPYC).", "r²SCAN+rVV10 single point, 2 runs (5 atoms): 5 s (100 k-points) and 8 s (72 k-points, spin-polarised) on 4 vCPUs (AMD EPYC).", "r²SCAN+rVV10 relaxation (5 atoms, 108 k-points, 6 steps): 13 s on 4 vCPUs (AMD EPYC).", "r²SCAN+rVV10 relaxation (5 atoms, 288 k-points, 2 steps): 4 s on 16 vCPUs (AMD EPYC).", "r²SCAN+rVV10 single point with band energies, 3 runs (5 atoms, 144 k-points): from 9 s (bands at 11 k-points) to 14 s (bands at 105 k-points) on 4 vCPUs (AMD EPYC), summing to 33 s.", "r²SCAN+rVV10+SOC single point with band energies (5 atoms, 100 k-points, bands at 9 k-points): 13 s on 4 vCPUs (AMD EPYC).", "Together these used 6.5 vCPU-minutes."]}}